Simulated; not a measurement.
{"formula": "TlPbNpBr6", "space_group": "P-31c", "property": "Mössbauer parameters", "of": {"nucleus": "237Np"}, "method": {"name": "r²SCAN", "program": "dft", "known_error": "In our tests its isomer shifts missed 6 measured ones by 6 mm/s on average, of a range of 92."}, "notes": ["The parameters are for atoms at rest. They are calculated with harder PAW data than usual. Velocities are for the γ ray of 59.54 keV. They are calculated without the U, on the structure and in the magnetic order that r²SCAN+U gave. The coupling is eQVzz, for the ground level's tabulated quadrupole moment Q of +3886 mb (Stone, IAEA, INDC(NDS)-0833, 2021).", "The isomer shift is against NpAl₂, from the density at the nucleus by a straight line that is fitted to the measured shifts of 6 sites. So few sites, of which only one is in a metal, make the known error itself unsure. The one of Np(VI) was missed by 16 mm/s when it was left out of the fit. We haven't compared this nucleus's calculated couplings with measured ones.", "Spin–orbit coupling is left out, which can move the gradients at and beside Tl, Pb and Np. In our tests it moved some heavy elements' by next to nothing, and Bi's in Bi₂Se₃ by over half.", "The gradients are those of the magnetic state, whose order, uneven filling of the orbitals or slight distortion can give a site a gradient or an asymmetry that the structure's symmetry forbids.", "The remaining notes are on the crystal's structure and ground state.", "The ground state's moments on neptunium are the spins alone, without the orbital moments that spin–orbit coupling brings. The real moments on neptunium, and their order, may be quite different, or they may vanish.", "With spin–orbit coupling a gap in r²SCAN+U is usually too narrow, so it needn't be nearer the real one than the gap without.", "r²SCAN+U can choose the wrong magnetic order, or give one to a crystal that really has none."], "caution": "The crystal's structure or ground state is in some doubt; see the notes after the results.", "structure": {"cell": {"a": 7.762, "c": 13.777}, "sites": [["Tl", "2b", 0, 0, 0], ["Pb", "2c", "1/3", "2/3", 0.25], ["Np", "2d", "2/3", "1/3", 0.25], ["Br", "12i", 0.0111, 0.3673, 0.631]], "relaxed_in": "r²SCAN+U (U = 1 eV on Np)", "starting_structure": "a calculated one from the Alexandria database"}, "values": {"sites": {"Np": {"isomer_shift_mm_per_s": 29, "quadrupole_coupling_mm_per_s": null}}}, "ground_state": {"method": "r²SCAN+U", "program": "dft", "energy_above_hull_meV_per_atom": 38, "magnetic_order": "ferromagnetic", "kind_of_order_is_decided_in_this_method": false}, "notes_on_the_results": {"notes": ["At Np the calculation gives a quadrupole coupling eQVzz of +15.85 mm/s, from Vzz = +8.10 along c and η = 0, with Vzz in 10²¹ V/m².", "No quadrupole coupling is given as a value, since the f shell may be partly filled, and this calculation can't be relied on for which of its orbitals are filled.", "No hyperfine field is given, since at Np it usually comes mostly from the 5f electrons' orbital moment, which needs spin–orbit coupling.", "The remaining notes are on the crystal's structure and ground state.", "The magnetic order is undecided, since the lowest states are too close to rank with confidence. The spins lie 7.8 Å or more apart and hardly couple, so they would be paramagnetic at all but the lowest temperatures.", "The electrons with a U may settle in several states, and this is the lowest that a search found in this cell."]}, "run_times": {"this_property": ["r²SCAN single point (18 atoms, 18 k-points, spin-polarised): 2.4 min on 4 vCPUs (Intel Xeon).", "r²SCAN single point (18 atoms, 75 k-points, spin-polarised): 72 s on 16 vCPUs (Intel Xeon).", "r²SCAN single point with electric field gradients (18 atoms, 75 k-points, spin-polarised, 800 eV cutoff): 2.5 min on 16 vCPUs (Intel Xeon).", "Together these used 69 vCPU-minutes."]}}